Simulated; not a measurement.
{"formula": "BiAlS3", "space_group": "P2_1/c", "property": "Seebeck coefficient against doping and temperature", "of": {"carriers": "holes"}, "method": {"name": "Boltzmann equation at a constant relaxation time, on r²SCAN's bands with spin–orbit coupling and without rVV10", "program": "The DFT code and BoltzTraP2 26.3.1", "known_error": "In our only tests with gaps over 1 eV in r²SCAN, on three oxides and TiCoSb, whose gaps reach 2.2 eV, it fell short of all 14 measured coefficients, typically by a third. Our checks add no k-points between the lines that a note describes, so a value can occasionally be off by several times what they show, above all where many bands cross near an edge, as in a supercell."}, "notes": ["Each mass is that of one parabolic band with as many holes and the same conductivity or Seebeck coefficient.", "The values without an axis are for grains of all orientations side by side. In so low a symmetry the axes are the conductivity's principal ones, which are found anew at each doping and temperature.", "While one sign of carrier conducts, the coefficient depends on how the relaxation time changes with energy, and not on its length. The second set of values has scattering in proportion to the density of states, which in doped crystals missed measurements by more, nearly always falling short, and sometimes had the wrong sign.", "Doping only moves the Fermi level in the static crystal's bands, which is crude at 10²¹ per cm³. Phonon drag and polarons are left out, and whether the crystal can be so doped or so heated isn't calculated.", "The remaining notes are on the crystal's structure and ground state.", "Without spin–orbit coupling, the gap in r²SCAN+rVV10 of a compound of Pb, Bi or Po can be far wider than the real one, as it is in PbTe and Bi₂Te₃.", "With spin–orbit coupling a gap in r²SCAN+rVV10 is usually too narrow, so it needn't be nearer the real one than the gap without."], "caution": "Some of these results are doubtful; see the notes after them.", "structure": {"cell": {"a": 8.259, "b": 6.113, "c": 10.241, "beta": 113.94}, "sites": [["Bi", "4e", 0.2001, 0.2395, 0.2179], ["Al", "4e", 0.4157, 0.736, 0.9403], ["S", "4e", 0.1366, 0.6571, 0.7703], ["S", "4e", 0.3059, 0.0842, 0.9775], ["S", "4e", 0.4667, 0.5604, 0.1517]], "relaxed_in": "r²SCAN+rVV10", "starting_structure": "a calculated one from the Alexandria database"}, "values": {"net_doping_per_cm3": [1e+18, 1e+19, 1e+20, 1e+21], "seebeck_coefficient_microvolt_per_K": {"300 K": [576, 382, 218, 99], "600 K": [719, 521, 328, 151], "900 K": [774, 575, 378, 188]}, "seebeck_coefficient_with_scattering_by_density_of_states_microvolt_per_K": {"300 K": [459, 264, 89, 33], "600 K": [595, 397, 207, 69], "900 K": [675, 477, 282, 114]}, "seebeck_coefficient_by_axis_microvolt_per_K": {"best conducting": {"300 K": [581, 387, 221, 102], "600 K": [721, 524, 330, 153], "900 K": [775, 577, 380, 189]}, "second": {"300 K": [582, 387, 218, 87], "600 K": [713, 515, 322, 145], "900 K": [770, 571, 374, 186]}, "third": {"300 K": [557, 364, 211, 108], "600 K": [721, 524, 332, 156], "900 K": [776, 578, 381, 190]}}, "conductivity_over_relaxation_time_1e18_per_ohm_m_s": {"300 K": [0.022, 0.21, 2.0, 15], "600 K": [0.015, 0.15, 1.5, 12], "900 K": [0.012, 0.12, 1.1, 10]}, "conductivity_over_relaxation_time_by_axis_1e18_per_ohm_m_s": {"best conducting": {"300 K": [0.031, 0.31, 2.9, 23], "600 K": [0.022, 0.22, 2.2, 18], "900 K": [0.017, 0.17, 1.7, 15]}, "second": {"300 K": [0.02, 0.2, 1.9, 14], "600 K": [0.014, 0.14, 1.3, 11], "900 K": [0.01, 0.1, 1.0, 8.7]}, "third": {"300 K": [0.014, 0.14, 1.2, 9.6], "600 K": [0.0095, 0.095, 0.92, 7.9], "900 K": [0.0074, 0.074, 0.73, 6.5]}}, "undoped_seebeck_coefficient_microvolt_per_K": {"900 K": 321}, "undoped_seebeck_coefficient_with_scattering_by_density_of_states_microvolt_per_K": {"900 K": 433}, "undoped_seebeck_coefficient_by_axis_microvolt_per_K": {"best conducting": {"900 K": 530}, "second": {"900 K": 95}, "third": {"900 K": null}}, "undoped_conductivity_over_relaxation_time_1e18_per_ohm_m_s": {"900 K": 7.2e-05}, "undoped_conductivity_over_relaxation_time_by_axis_1e18_per_ohm_m_s": {"best conducting": {"900 K": 9.3e-05}, "second": {"900 K": 7.4e-05}, "third": {"900 K": 4.8e-05}}, "undoped_carriers_of_each_sign_per_cm3": {"900 K": 3900000000000000.0}, "fermi_level_below_the_valence_band_top_eV": {"300 K": [-0.1, -0.04, 0.03, 0.13], "600 K": [-0.28, -0.16, -0.04, 0.1], "900 K": [-0.5, -0.32, -0.14, 0.06]}, "conductivity_mass_in_electron_masses": {"300 K": [1.3, 1.3, 1.4, 1.8], "600 K": [1.9, 1.9, 1.9, 2.3], "900 K": [2.4, 2.4, 2.5, 2.8]}, "seebeck_mass_in_electron_masses": {"300 K": [1.9, 1.9, 2.4, 3.6], "600 K": [2.9, 2.9, 2.9, 3.1], "900 K": [2.9, 2.9, 2.9, 2.9]}, "highest_power_factor_over_relaxation_time_1e10_W_per_m_K2_s": {"300 K": 16, "600 K": 29, "900 K": 36}, "doping_at_that_power_factor_per_cm3": {"300 K": 6e+20, "600 K": 8e+20, "900 K": 1e+21}, "seebeck_coefficient_at_that_power_factor_microvolt_per_K": {"300 K": 124, "600 K": 168, "900 K": 188}, "gap_of_these_bands_eV": 1.9}, "ground_state": {"method": "r²SCAN+rVV10", "program": "dft", "energy_above_hull_meV_per_atom": 51, "magnetic_order": "none"}, "notes_on_the_results": {"notes": ["The bands have a gap of 1.90 eV, against a gap of 2.39 eV without spin–orbit coupling.", "Within 0.3 eV of their top, the valence bands have maxima at Γ (one valley), at a point near k = (0.37, 0, −0.54) (2 valleys, 0.07 eV lower), at a point near k = (0.02, 0, 0.17) (2 valleys, 0.10 eV lower) and at a point near k = (0.37, 0.5, −0.6) (2 valleys, 0.16 eV lower). Here k is in the reciprocal axes of the conventional cell. Valleys with a barrier of under 15 meV between them count as one. Where two bands cross, the interpolation can make the crossing look like a valley.", "The sums count the calculated bands' states within 1.2 eV of the band edges, with BoltzTraP2's limit on the Fermi function's argument (fd._FD_XMAX) set to 60. For the second set, our script finds the mean squared velocity at each energy in bins of 0.005 meV, on up to eight randomly shifted k-meshes.", "BoltzTraP2 interpolated the bands from 1,018 k-points that symmetry leaves distinct, and misses further points near the edges by about 1 meV. The crystal's lattice planes lie up to 9.4 Å apart, so each k-point near a band edge was put on a line of 16 across the zone, at right angles to those planes. As a check, the sums were repeated with lines of half as many, and with a Fourier series that is smoother from one line to the next, each time with other random shifts. That changes the given tables of Seebeck coefficients and conductivities by 5% or less, with a coefficient's size taken as at least 86 μV/K and at most 500. Any that it changes by over 5%, or doesn't give, is null, as is an axis's coefficient wherever its conductivity is. So is any mass or power factor that rests on one, or itself changes by over 10%, or whose best doping isn't settled.", "The undoped values hang on the gap, and the coefficient above all on the assumption that electrons and holes have the same relaxation time. At 900 K they hold only for a perfect crystal, since a real one's defects can outnumber so few carriers. At 300 and 600 K so few carriers cross the gap that they aren't given.", "The highest power factor is sought among the dopings of 10¹⁷ to 10²¹ per cm³ that give the coefficient the carriers' own sign, and leave the Fermi level within 0.5 eV of the gap. At 900 K it is still rising at one of those limits."]}, "run_times": {"this_property": ["r²SCAN single point (20 atoms, 24 k-points): 15 s on 4 vCPUs (AMD EPYC).", "r²SCAN single point (20 atoms, 72 k-points): 9 s on 16 vCPUs (AMD EPYC).", "r²SCAN single point with band energies, 4 runs (20 atoms, 24 k-points): from 9 s (bands at 34 k-points) to 15 s (bands at 62 k-points) on 16 vCPUs (AMD EPYC), summing to 47 s.", "r²SCAN+SOC single point with band energies, 4 runs (20 atoms, 24 k-points): from 13 s (bands at 5 k-points) to 2.6 min (bands at 172 k-points) on 16 vCPUs (Intel Xeon), summing to 4.7 min.", "r²SCAN+SOC single point with band energies, 4 runs (20 atoms, 24 k-points): from 4.2 min to 5.4 min (both of those: bands at 196 k-points) on 16 vCPUs (Intel Xeon), summing to 19 min.", "BoltzTraP2, band interpolation and Boltzmann transport, 3 runs (20 atoms, 17 bands): from 33 s to 46 s (both of those: 1,018 irreducible k-points) on 4 vCPUs (AMD EPYC), summing to 2.0 min.", "BoltzTraP2, band interpolation and search for valleys (20 atoms, 17 bands, 241 irreducible k-points): 6 s on 4 vCPUs (AMD EPYC).", "Together these used 6.8 vCPU-hours."]}}